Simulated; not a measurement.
{"formula": "AsSeI", "space_group": "P2_1/c", "property": "relaxed structure and ground state", "method": {"name": "BLYP", "program": "dft", "in_general": "The crystal is relaxed with density functional theory in a plane-wave PAW code, using BLYP, a GGA functional, with spin. DFT starts from a learned potential's guess (PET-MAD or PET-OMat) where that lies near the starting structure, and from the starting structure too where the guess goes far. A few collinear magnetic orders are tried wherever a moment survives, and the relaxation keeps the starting symmetry unless such an order lowers it. All this is at 0 K, for perfectly ordered crystals, without zero-point energy, spin–orbit coupling, a Hubbard U or long-range dispersion forces.", "caveats": ["Spin–orbit coupling, which is left out, may narrow this gap. In our tests on 207 iodides, pooled over methods from PBE and r²SCAN to hybrids and G₀W₀, it took 0.2 eV off the gap in the median, and up to 0.5."]}, "caution": "Some of these results are doubtful; see the notes after them.", "structure": {"cell": {"a": 13.424, "b": 5.06, "c": 21.332, "beta": 145.84}, "sites": [["As", "4e", 0.1894, 0.3451, 0.3486], ["Se", "4e", 0.0675, 0.711, 0.2212], ["I", "4e", 0.364, -0.0808, 0.0331]], "relaxed_in": "BLYP", "starting_structure": "a measured one from the Crystallography Open Database", "before_relaxation": {"space_group": "P2_1/c", "cell": {"a": 8.839, "b": 4.189, "c": 12.729, "beta": 129.99}, "sites": [["As", "4e", 0.2187, 0.1378, 0.3608], ["Se", "4e", 0.0844, 0.5389, 0.1814], ["I", "4e", 0.3577, 0.0106, 0.0819]]}}, "values": {"volume_Å3_per_atom": 67.8, "density_g_per_cm3": 2.29, "formation_energy_eV_per_atom": -0.16, "band_gap_eV": 1.96, "least_direct_gap_eV": 1.99, "magnetic_order": "none"}, "measured": ["The calculation began from the structure of COD 1530126 (Doklady Akademii Nauk SSSR 251, 1396, 1980)."], "notes_on_the_results": {"notes": ["Relaxed AsSeI: space group P2_1/c, 12 atoms in the primitive cell, 67.80 Å³ per atom, 2.29 g/cm³", "Neighbours: As has 2 Se at 2.46 and 2.48 Å and 1 I at 2.67 Å [AsSe₂I trigonal pyramid]. Se has 2 As at 2.46 and 2.48 Å (101° apart). I has 1 As at 2.67 Å.", "The strongest bonds, judged by their lengths, form chains, and the shortest contact between those is As–I at 4.17 Å.", "DFT ends in this structure from a learned potential's guess, which lay near the starting structure.", "Formation energy: −0.160 eV per atom, from grey As (space group R-3m), trigonal Se (space group P3_121) and solid I₂ (space group Cmce).", "Magnetism: no moments survive from a start with parallel spins.", "Band gap (BLYP): 1.96 eV, indirect, from a point near k = (0.11, 0, −0.56) to the zone-boundary point k = (0.5, 0, −1). At their nearest, the two edges' k-points lie 0.19 Å⁻¹ apart. The least direct gap is 1.99 eV, at a point near k = (0.56, 0, −0.89). Spin–orbit coupling, which is left out, may narrow this gap. In our tests on 207 iodides, pooled over methods from PBE and r²SCAN to hybrids and G₀W₀, it took 0.2 eV off the gap in the median, and up to 0.5. Here k is in the reciprocal axes of the conventional cell."], "on_the_method": {"caveats": ["Its layers, chains or molecules are all but unbound in this functional, so its volume probably depends on where the relaxation stopped."]}}, "run_times": {"this_calculation": ["BLYP single point (12 atoms, 24 k-points, spin-polarised): 30 s on 4 vCPUs (Intel Xeon).", "BLYP relaxation, unconverged (12 atoms, 24 k-points, 30 steps): 7.0 min on 4 vCPUs (Intel Xeon).", "BLYP relaxation, 2 runs (12 atoms): 22 s (16 k-points, 2 steps) and 4.2 min (12 k-points, 20 steps) on 4 vCPUs (Intel Xeon).", "BLYP relaxation (12 atoms, 48 k-points, 2 steps): 16 s on 16 vCPUs (AMD EPYC).", "BLYP single point with band energies, 2 runs (12 atoms, 16 k-points): 11 s (bands at 38 k-points) and 13 s (bands at 63 k-points) on 16 vCPUs (AMD EPYC).", "Together these used 59 vCPU-minutes."]}}